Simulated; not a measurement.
{"formula": "FeGeOTe", "space_group": "P2_12_12_1", "property": "orbital make-up of the electronic states", "method": {"name": "r²SCAN, with Löwdin's projections of the states", "program": "our DFT code", "known_error": "In our tests on 61 crystals, our DFT code and VASP agreed within 0.05 eV on a centre and 1 point on a share nine times in ten, but another choice of orbitals often changes a share by 10 to 60% of itself, and typically moves a centre by 0.1 eV, or by 0.3 for an early metal's d and 0.7 for a metal's p."}, "notes": ["Our DFT code projects the states on free atoms' orbitals, made orthogonal by Löwdin's method, and our own script averages over energy, so counts and shares are approximate.", "A shell's centre is the mean energy of the middle 80% of its filled states, over all its element's atoms, and its marks are the means around their 10% and 90% points. Its count includes its share of the bonds, so a formally empty shell has one too.", "What a shell has below the lowest energy that is counted, as in the 2s bands of N, O and F, is left out, so its count can be short.", "Energies are from the valence-band top, and states are counted down to −12 eV, or −17 for Ge 4s and Te 5s. A shell may have gaps between its marks, so its centre is a mean and needn't be a level. Weight in a distant band can pull a mark far out, and the centre too.", "The shares of the highest filled and the lowest empty state are means over any states that are degenerate with them. Those within 0.3 eV can differ, since a flatter band nearby can outweigh that state.", "The rest of the states lies in shells that aren't named, such as most elements' outer s, or in no orbital, as between the atoms. Most metals' empty p shells aren't projected on, so their neighbours' counts and shares take in part of that weight.", "These states are calculated without spin–orbit coupling, which would split Te 5p.", "The remaining notes are on the crystal's structure and ground state.", "r²SCAN can choose the wrong magnetic order, or give one to a crystal that really has none."], "caution": "The crystal's structure or ground state is in some doubt; see the notes after the results.", "values": {"filled_shells": {"Fe 3d": {"electrons_per_atom": 6.3, "centre_eV": -3.27, "lower_mark_eV": -5.9, "upper_mark_eV": -0.8}, "Ge 4s": {"electrons_per_atom": 1.7, "centre_eV": -7.11, "lower_mark_eV": -10.8, "upper_mark_eV": -1.7}, "Ge 4p": {"electrons_per_atom": 1.7, "centre_eV": -4.16, "lower_mark_eV": -8.6, "upper_mark_eV": -1.2}, "O 2p": {"electrons_per_atom": 5.1, "centre_eV": -5.6, "lower_mark_eV": -8.7, "upper_mark_eV": -2.6}, "Te 5s": {"electrons_per_atom": 1.8, "centre_eV": -11.51, "lower_mark_eV": -12.3, "upper_mark_eV": -7.3}, "Te 5p": {"electrons_per_atom": 4.5, "centre_eV": -2.94, "lower_mark_eV": -5.8, "upper_mark_eV": -1.1}}, "shares_within_0.3_eV_of_the_valence_band_top_percent": {"Fe 3d": 48, "Te 5p": 20, "Ge 4p": 17, "Ge 4s": 8, "O 2p": 3, "Te 5s": 1, "the rest": 4}, "shares_within_0.3_eV_of_the_conduction_band_bottom_percent": {"Ge 4p": 51, "Fe 3d": 16, "Te 5p": 12, "O 2p": 5, "Te 5s": 5, "Ge 4s": 4, "the rest": 6}, "shares_of_the_highest_filled_state_percent": {"Ge 4p": 32, "Fe 3d": 29, "Te 5p": 20, "Ge 4s": 7, "Te 5s": 3, "O 2p": 3, "the rest": 5}, "shares_of_the_lowest_empty_state_percent": {"Ge 4p": 42, "Fe 3d": 22, "Te 5p": 16, "Ge 4s": 5, "Te 5s": 5, "O 2p": 5, "the rest": 5}}, "structure": {"cell": {"a": 5.89, "b": 6.709, "c": 8.374}, "sites": [["Fe", "4a", 0.0305, 0.1964, 0.0041], ["Ge", "4a", 0.0632, 0.6468, 1.026], ["O", "4a", 0.2375, 0.4178, 1.0142], ["Te", "4a", 0.255, 0.0178, 0.749]], "relaxed_in": "r²SCAN", "starting_structure": "a calculated one from the Open Quantum Materials Database"}, "ground_state": {"method": "r²SCAN", "program": "our DFT code", "energy_above_hull_meV_per_atom": 229, "magnetic_order": "antiferromagnetic"}, "notes_on_the_results": {"notes": ["The remaining notes are on the crystal's structure and ground state.", "Without a U, the gap in r²SCAN of a compound with moments on an open d shell can be several times too narrow."]}, "run_times": {"this_property": ["Our DFT code, r²SCAN single point with density of states (16 atoms, 100 k-points, 630-point k-mesh for the density of states, spin-polarised): 4.9 min on 16 vCPUs (AMD EPYC)."]}}